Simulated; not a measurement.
{"formula": "Cs2Li2PaSe4", "space_group": "C2/m", "property": "altermagnetism and spin splitting", "method": {"name": "r²SCAN+rVV10", "program": "dft", "known_error": "Its classing of a given order agreed with a second analysis for all 137 antiferromagnets in our tests, so it is as sure as the calculated order and structure."}, "notes": ["The values leave out spin–orbit coupling.", "The remaining notes are on the crystal's structure and ground state.", "Few compounds of Pa have been made, so a missing competing phase is likelier than usual.", "A partly filled 5f shell has several states in r²SCAN, and a calculation can end in one that is up to 0.1 eV per atom above the lowest, with another gap and another ranking of the magnetic orders.", "The moments on protactinium are the spins alone, without the orbital moment, which opposes the spin and is usually as large or larger. The real moments on protactinium, and their order, may be quite different, or they may vanish.", "r²SCAN puts the filled 5f levels of protactinium too high and the empty ones too low, so the real gap may be much wider than r²SCAN's.", "With spin–orbit coupling a gap in r²SCAN+rVV10 is usually too narrow, so it needn't be nearer the real one than the gap without.", "r²SCAN+rVV10 can choose the wrong magnetic order, or give one to a crystal that really has none."], "values": {"is_altermagnet": false, "largest_spin_moment_within_a_sphere_μB": 0.98}, "structure": {"cell": {"a": 15.706, "b": 4.332, "c": 8.205, "beta": 108.75}, "sites": [["Cs", "4i", 0.1397, 0, 0.563], ["Li", "4i", 0.319, 0, 0.0139], ["Pa", "2a", 0, 0, 0], ["Se", "4i", 0.191, 0, 0.1529], ["Se", "4i", 0.4823, 0, 0.223]], "relaxed_in": "r²SCAN+rVV10", "starting_structure": "a calculated one from the Alexandria database"}, "ground_state": {"method": "r²SCAN+rVV10", "program": "dft", "energy_above_hull_meV_per_atom": 0, "magnetic_order": "antiferromagnetic"}, "notes_on_the_results": {"notes": ["In the calculated order, spins are opposed in all of the Pa–Pa pairs at 4.33 Å. The real crystal's pattern can be another.", "It isn't an altermagnet, since a translation takes one spin's atoms to the other's, which makes the two spins' bands the same at every k-point. None of the orders that were searched is one."]}}